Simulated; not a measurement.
{"formula": "Ag2SiF6", "space_group": "C2/m", "property": "electronic permittivity and Born charges", "method": {"name": "HSE06 perturbation theory, with the ions held, on the structure from r²SCAN", "program": "dft", "known_error": "In our tests of HSE06 on 19 crystals without moments, the electronic permittivity was typically 2% from the measured one, and at worst 35% too low."}, "notes": ["The indices and the reflectance, at normal incidence, hold well below the gap and above the vibrations, and the polarisability is by Clausius and Mossotti's relation. A single permittivity is a mean over directions, and the single index and the reflectance follow from the mean electronic permittivity. The principal indices are listed lowest first, and the birefringence is their spread.", "Tensors have x along a and y in the plane of a and b, and a Born tensor is that of the atom at its site's listed position, with a row for each direction of the field. An element's sites are numbered in the structure's order.", "The structure's stability wasn't tested in HSE06.", "The remaining notes are on the crystal's structure and ground state.", "r²SCAN puts Cu's and Ag's filled d levels too high, so such a compound's gap is typically 1 to 2 eV too narrow, and can close."], "structure": {"cell": {"a": 9.437, "b": 5.348, "c": 5.894, "beta": 128.36}, "sites": [["Ag", "4i", 0.222, 0, 0.7162], ["Si", "2a", 0, 0, 0], ["F", "4i", 0.219, 0, 0.3042], ["F", "8j", 0.048, 0.2238, 0.8531]], "relaxed_in": "r²SCAN", "starting_structure": "a calculated one from the Alexandria database"}, "values": {"electronic_permittivity": 2.3, "refractive_index": 1.52, "principal_refractive_indices": [1.506, 1.519, 1.528], "birefringence": 0.022, "reflectance_below_the_gap": 0.042, "electronic_polarisability_Å3_per_formula_unit": 8.43, "electronic_permittivity_tensor": [[2.31, 0, 0], [0, 2.27, 0], [0, 0, 2.33]], "born_charges_e": [{"site": "Ag", "mean": 1.4, "tensor": [[1.37, 0, -0.1], [0, 1.39, 0], [-0.17, 0, 1.44]]}, {"site": "Si", "mean": 3.46, "tensor": [[3.47, 0, -0.24], [0, 3.34, 0], [0.14, 0, 3.56]]}, {"site": "F1", "mean": -1.03, "tensor": [[-0.9, 0, -0.05], [0, -0.94, 0], [-0.12, 0, -1.26]]}, {"site": "F2", "mean": -1.05, "tensor": [[-1.11, -0.16, 0.13], [-0.15, -1.06, -0.05], [0.11, -0.03, -0.98]]}]}, "ground_state": {"method": "r²SCAN", "program": "dft", "energy_above_hull_meV_per_atom": 0, "magnetic_order": "none"}, "notes_on_the_results": {"notes": ["The remaining notes are on the crystal's structure and ground state.", "The crystal's relaxation began in space group P2_1/c with 18 atoms in the primitive cell, and ended within 0.03 Å of the higher symmetry of space group C2/m."]}, "run_times": {"this_property": ["HSE06 single point (9 atoms, 3×3×3 k-mesh): 7 s on 16 vCPUs (AMD EPYC).", "HSE06 DFPT permittivity and Born charges with their ground state (9 atoms, 3×3×3 k-mesh, further k-points of its own for the field's response): 33 s on 16 vCPUs (AMD EPYC).", "Together these used 11 vCPU-minutes."]}}